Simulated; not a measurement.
{"material": "amorphous Ge₄₉Te₃₂Se₁₉", "family": "infrared chalcogenide glasses", "design": {"base": "Ge", "second": "Te", "second_percent": 32, "third": "Se", "third_percent": 19, "fourth": null, "fourth_percent": 0}, "nominal_atomic_percent": {"Ge": 49.0, "Se": 19.0, "Te": 32.0}, "method": "One cell of this glass, which learned potentials quenched from the melt and DFT then relaxed. One cell's values scatter about the glass's. The melts were cooled under a load, which was chosen to bring six trial glasses near their measured densities. So fast a quench leaves more disorder than a real glass has, and the composition may really crystallise or unmix. The cells were relaxed in r²SCAN+rVV10 at one k-point, without spin, first by VASP and then more tightly by our DFT code, which moved this cell's atoms by up to 0.12 Å. The density, the neighbours, the spectrum and HSE06's levels are our DFT code's, of the cells as it left them. The moduli, the formation energy and any dielectric constant are VASP's, of the cells as VASP had left them. A cell counts as relaxed if no force is over 0.15 eV/Å. A learned potential proposes how the ions follow a strain or a field, and directions in which it slides are pinned. That can leave one cell's modulus a fifth too high. The moduli are Voigt's averages, an upper bound. Neighbours are counted within 0.4 Å of the sum of their covalent radii but not across four-membered rings, and their means are over the atoms. The mean bond length averages each kind of bond's median. The formation energy is from the elements' crystals and molecules, whose runs had their own cutoff and k-meshes, with no correction. The electrons' responses are plain r²SCAN's. The spectrum is our DFT code's, of independent electrons on a 2×2×2 mesh, with the empty bands raised by HSE06's shift. Tauc's line is fitted where α is 100,000 to 400,000 per cm. The index is at 1550 nm, from that spectrum alone. The index leaves out the defects' absorption, below the Tauc gap or under 0.25 eV in r²SCAN. A nearly gapless cell's index can be a fifth from the others'. In plain r²SCAN this cell's gap is 0.29 eV at Γ, but 0.08 eV on the spectrum's mesh, so a gap at Γ overstates its band gap.", "check_against_measurements": {"summary": "Against measurements on chalcogenide films and glasses, this method's mean error, and its root-mean-square error in a change, were: density 3% low and 4% (32 cases, and 1 with no value); Young's modulus 14% low and 20% (32 cases); index 7% high and 11% (18 cases); dielectric constant κ 4% high and 24% (8 cases, and 2 with no value); Tauc gap 22% low and 29% (27 cases). Over amorphous materials of all sorts, they were 1% high and 2% for 50 bond lengths, and 1% high and 13% for 53 coordination numbers. Between like materials the Tauc gap did no better than predicting no change. There were too few cases to judge dielectric constant κ. No formation energy or thermal conductivity was compared. The check didn't have our DFT code's relaxation, spectra and levels, so the errors with those are untested.", "properties": {"density": {"bar": "met", "least_change_taken_as_resolved": "10%"}, "Young's modulus": {"bar": "missed, with an error in a change of 20%, against a bar of 13% and 44% for predicting no change", "least_change_taken_as_resolved": "22%"}, "refractive index": {"bar": "missed, with an error in a change of 11%, against a bar of 3.5% and 22% for predicting no change", "least_change_taken_as_resolved": "13%"}, "mean bond length": {"bar": "missed, with an error in a change of 2.7% among films, against a bar of 2% and 22% for predicting no change", "least_change_taken_as_resolved": "4%"}, "mean coordination number": {"bar": "missed, with an error in a change of 13% (15% among films), against a bar of 10% and 69% for predicting no change", "least_change_taken_as_resolved": "17%"}}, "failed": {"Tauc gap, between like materials": "an error in a change of 29%, against a bar of 9% and 24% for predicting no change"}}, "atoms_in_the_cell": {"Ge": 49, "Se": 19, "Te": 32}, "density_g_per_cm3": 5.308, "youngs_modulus_gpa": null, "mean_coordination": 3.02, "mean_bond_length_angstrom": 2.636, "formation_energy_ev_per_atom": 0.0, "refractive_index": 4.429, "tauc_gap_ev": 0.466, "bulk_modulus_gpa": null, "shear_modulus_gpa": null, "hse06_gap_between_levels_at_gamma_ev": 0.495, "failures": ["It gave no response to a field. As VASP had left it, its gap in r²SCAN is under 0.25 eV, which is too narrow for a finite field."], "structure_from_the_learned_potential": {"cubic_cell_side_angstrom": 14.162, "positions_angstrom": {"Ge": [[9.74, 12.149, 7.278], [0.441, 6.022, 12.58], [1.071, 0.035, 0.68], [7.492, 11.619, 4.375], [3.706, 7.105, 12.148], [7.717, 7.565, 12.309], [11.992, 6.635, 2.195], [0.27, 12.059, 10.986], [4.744, 5.215, 3.294], [4.572, 2.187, 8.78], [0.683, 6.336, 4.244], [4.907, 13.852, 8.74], [7.351, 3.008, 7.231], [3.548, 12.066, 6.134], [1.8, 1.368, 6.818], [7.092, 11.357, 10.927], [11.604, 8.647, 11.826], [12.341, 9.206, 6.734], [3.101, 6.272, 9.015], [4.251, 9.624, 11.944], [12.584, 10.659, 0.891], [10.425, 4.77, 13.067], [12.102, 0.673, 8.83], [9.4, 6.092, 9.137], [1.088, 8.892, 3.608], [5.33, 8.669, 8.277], [9.598, 2.241, 6.271], [7.796, 4.327, 0.43], [12.531, 1.003, 12.719], [0.734, 1.913, 13.083], [10.471, 10.565, 10.739], [11.638, 6.842, 10.097], [11.953, 1.003, 0.977], [1.499, 5.495, 2.019], [13.258, 4.489, 7.126], [3.493, 13.348, 12.718], [5.056, 7.095, 1.653], [0.487, 12.524, 4.212], [9.893, 0.161, 3.825], [9.378, 8.733, 4.054], [6.367, 12.684, 1.332], [4.404, 5.083, 5.843], [8.586, 0.988, 14.041], [8.787, 4.5, 4.546], [2.82, 3.852, 9.555], [12.581, 13.943, 4.284], [11.484, 10.863, 8.509], [7.604, 9.183, 7.226], [6.159, 9.193, 2.496]], "Se": [[1.818, 7.568, 10.529], [3.502, 0.31, 0.659], [6.745, 2.887, 9.533], [12.618, 5.49, 4.294], [12.549, 5.05, 11.407], [6.047, 6.069, 13.913], [2.487, 13.349, 8.082], [9.714, 0.238, 8.111], [6.333, 10.147, 12.993], [6.888, 8.459, 4.697], [7.394, 11.634, 7.385], [13.2, 12.531, 8.619], [10.147, 11.86, 4.961], [3.219, 3.861, 2.018], [12.598, 12.742, 12.471], [8.635, 5.204, 11.39], [6.747, 2.485, 13.47], [9.261, 12.225, 11.857], [2.688, 11.125, 13.045]], "Te": [[3.384, 7.644, 6.747], [4.11, 10.609, 9.488], [10.067, 7.884, 13.755], [8.56, 8.929, 9.886], [13.483, 7.206, 8.249], [5.683, 13.825, 11.447], [10.225, 1.963, 11.96], [13.861, 8.891, 13.053], [0.862, 11.609, 1.738], [9.265, 6.401, 2.711], [13.24, 1.34, 6.372], [5.562, 6.62, 9.962], [1.164, 10.566, 5.874], [6.755, 3.586, 2.941], [10.1, 7.823, 6.495], [10.782, 12.893, 1.631], [7.091, 14.161, 3.572], [1.697, 0.304, 11.139], [7.24, 5.544, 6.51], [2.603, 7.672, 0.79], [1.709, 4.438, 5.726], [8.26, 10.637, 1.722], [12.542, 9.223, 3.277], [2.895, 4.032, 12.132], [0.393, 3.049, 9.179], [4.579, 11.178, 2.865], [13.672, 4.593, 0.605], [10.04, 2.505, 1.839], [13.98, 1.487, 2.654], [5.034, 2.187, 6.14], [10.725, 3.696, 8.264], [2.639, 14.041, 4.431]]}}, "structure_relaxed_by_dft": {"cubic_cell_side_angstrom": 14.195, "positions_angstrom": {"Ge": [[9.797, 12.254, 7.438], [0.452, 6.023, 12.626], [0.886, 14.064, 0.491], [7.778, 11.556, 4.62], [3.611, 7.183, 12.143], [7.652, 7.525, 12.302], [11.944, 6.678, 2.166], [0.378, 11.992, 10.63], [4.918, 5.227, 3.159], [4.514, 2.189, 8.716], [0.688, 6.352, 4.186], [5.05, 13.917, 8.637], [7.388, 2.923, 7.175], [3.658, 11.852, 5.833], [2.038, 1.126, 6.73], [7.259, 11.372, 11.057], [11.705, 8.842, 11.894], [12.198, 9.417, 6.875], [3.111, 6.234, 9.002], [4.219, 9.681, 11.907], [12.477, 10.563, 0.961], [10.514, 5.219, 13.293], [12.307, 0.701, 8.797], [9.374, 6.195, 9.29], [0.913, 8.94, 3.495], [5.518, 8.539, 8.379], [9.755, 2.201, 6.311], [7.841, 4.288, 0.447], [12.409, 1.032, 12.497], [0.713, 1.921, 12.945], [11.043, 11.202, 11.327], [11.629, 7.018, 10.16], [11.962, 0.93, 0.829], [1.59, 5.446, 2.023], [13.167, 4.678, 7.147], [3.367, 13.421, 12.513], [5.147, 7.169, 1.623], [0.464, 12.52, 4.189], [9.958, 0.306, 3.799], [9.107, 8.796, 4.158], [6.386, 12.754, 1.455], [4.494, 5.125, 5.62], [8.461, 0.891, 14.142], [8.874, 4.576, 4.565], [2.73, 3.803, 9.535], [12.599, 14.014, 4.31], [11.365, 10.922, 8.834], [7.816, 9.198, 7.613], [6.109, 9.259, 2.615]], "Se": [[1.808, 7.587, 10.421], [3.306, 0.277, 0.472], [6.746, 2.839, 9.477], [12.634, 5.506, 4.291], [12.456, 5.228, 11.573], [6.051, 6.034, 13.947], [2.714, 13.164, 7.931], [9.813, 0.335, 8.185], [6.237, 10.22, 13.029], [6.644, 8.406, 4.794], [7.467, 11.619, 7.475], [13.206, 12.546, 8.453], [10.289, 11.951, 5.124], [3.319, 3.814, 2.072], [12.793, 12.632, 12.329], [8.719, 5.208, 11.528], [6.656, 2.48, 13.619], [9.203, 12.02, 12.52], [2.56, 11.196, 12.824]], "Te": [[3.675, 7.605, 6.7], [4.337, 10.581, 9.408], [10.041, 7.992, 13.748], [8.769, 9.108, 10.048], [13.399, 7.352, 8.224], [5.599, 13.906, 11.359], [9.983, 1.763, 11.999], [13.906, 8.737, 13.265], [0.783, 11.509, 1.724], [9.195, 6.516, 2.731], [13.423, 1.408, 6.333], [5.541, 6.556, 10.103], [1.194, 10.5, 5.821], [6.87, 3.514, 3.012], [9.988, 7.894, 6.568], [10.838, 12.915, 1.68], [7.117, 14.056, 3.852], [1.544, 0.287, 10.87], [7.183, 5.507, 6.508], [2.651, 7.716, 0.976], [1.816, 4.594, 5.836], [8.217, 10.653, 1.792], [12.346, 9.188, 3.334], [2.965, 3.764, 12.099], [0.208, 3.413, 9.296], [4.37, 11.134, 2.542], [13.898, 4.463, 0.553], [10.047, 2.439, 1.802], [14.008, 1.377, 2.538], [4.989, 2.349, 6.068], [10.773, 3.794, 8.345], [2.701, 14.004, 4.359]]}}, "structure_as_vasp_had_left_it": {"cubic_cell_side_angstrom": 14.205, "positions_angstrom": {"Ge": [[9.789, 12.256, 7.426], [0.473, 6.038, 12.632], [0.89, 14.069, 0.508], [7.67, 11.596, 4.615], [3.636, 7.174, 12.163], [7.685, 7.549, 12.296], [11.965, 6.664, 2.175], [0.386, 12.006, 10.645], [4.909, 5.209, 3.18], [4.545, 2.18, 8.766], [0.692, 6.342, 4.198], [5.053, 13.908, 8.673], [7.399, 2.925, 7.19], [3.649, 11.899, 5.888], [2.001, 1.175, 6.718], [7.25, 11.378, 11.037], [11.705, 8.858, 11.889], [12.24, 9.43, 6.863], [3.111, 6.244, 9.011], [4.224, 9.681, 11.92], [12.48, 10.563, 0.952], [10.544, 5.188, 13.266], [12.308, 0.711, 8.805], [9.397, 6.198, 9.267], [0.932, 8.937, 3.503], [5.512, 8.568, 8.374], [9.763, 2.201, 6.31], [7.86, 4.316, 0.434], [12.436, 1.036, 12.53], [0.72, 1.928, 12.991], [11.041, 11.222, 11.313], [11.655, 7.03, 10.149], [11.956, 0.921, 0.84], [1.582, 5.433, 2.028], [13.2, 4.671, 7.144], [3.381, 13.422, 12.558], [5.138, 7.161, 1.651], [0.447, 12.52, 4.21], [9.913, 0.297, 3.778], [9.182, 8.801, 4.145], [6.357, 12.724, 1.414], [4.498, 5.117, 5.653], [8.474, 0.918, 14.108], [8.89, 4.582, 4.577], [2.75, 3.807, 9.558], [12.565, 13.99, 4.315], [11.38, 10.934, 8.821], [7.816, 9.203, 7.569], [6.11, 9.247, 2.64]], "Se": [[1.805, 7.583, 10.452], [3.318, 0.271, 0.507], [6.778, 2.84, 9.503], [12.646, 5.488, 4.307], [12.501, 5.234, 11.544], [6.074, 6.085, 13.964], [2.696, 13.22, 7.955], [9.815, 0.329, 8.182], [6.259, 10.21, 13.028], [6.704, 8.429, 4.822], [7.454, 11.636, 7.49], [13.225, 12.565, 8.461], [10.21, 11.944, 5.096], [3.315, 3.801, 2.07], [12.795, 12.645, 12.339], [8.738, 5.212, 11.513], [6.663, 2.514, 13.612], [9.197, 12.067, 12.484], [2.574, 11.193, 12.867]], "Te": [[3.66, 7.619, 6.702], [4.3, 10.597, 9.418], [10.071, 7.978, 13.757], [8.771, 9.112, 10.02], [13.44, 7.362, 8.218], [5.617, 13.907, 11.403], [10.027, 1.819, 11.991], [13.913, 8.764, 13.261], [0.777, 11.51, 1.738], [9.209, 6.512, 2.727], [13.391, 1.411, 6.319], [5.55, 6.574, 10.101], [1.203, 10.507, 5.841], [6.885, 3.522, 3.01], [10.043, 7.885, 6.557], [10.81, 12.915, 1.665], [7.077, 14.097, 3.789], [1.565, 0.291, 10.914], [7.196, 5.514, 6.53], [2.643, 7.711, 0.977], [1.817, 4.567, 5.837], [8.211, 10.642, 1.81], [12.366, 9.187, 3.334], [2.928, 3.806, 12.135], [0.241, 3.356, 9.272], [4.372, 11.128, 2.579], [13.897, 4.455, 0.547], [10.05, 2.451, 1.797], [13.99, 1.36, 2.559], [4.992, 2.326, 6.106], [10.792, 3.791, 8.345], [2.679, 14.018, 4.361]]}}, "notes_on_the_results": {"why_null": "Values of youngs_modulus_gpa, bulk_modulus_gpa and shear_modulus_gpa that aren't known to be sound are left out."}, "run_times": ["melt and quench on a learned NEP in LAMMPS, and an anneal on PET-MAD-S 1.6, 6 runs (100 atoms): 1,117 to 1,456 s each on 4 vCPUs (AMD EPYC).", "r²SCAN+rVV10 relaxation in our DFT code, 6 runs (100 atoms): 59 to 103 s each on 8 vCPUs (AMD EPYC).", "r²SCAN optical spectrum and HSE06 levels in our DFT code, 6 runs (100 atoms): 125 to 162 s each on 16 vCPUs (AMD EPYC)."]}